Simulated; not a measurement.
{"formula": "BaMn2Sb2", "space_group": "I4/mmm", "property": "magnetic ordering temperature, exchange couplings and magnons", "method": {"name": "r²SCAN linear response, with a classical Monte Carlo", "program": "The DFT code and UppASD 6.0.2"}, "notes": ["The spins are turned slightly, with all the electrons free to relax, and the energy is mapped on E = −Σ J e·e over pairs of unit vectors, so a positive J favours parallel spins.", "The magnons are from linear spin-wave theory without anisotropy.", "The Curie–Weiss temperature is much rougher than an ordering temperature, and can have the wrong sign where couplings compete.", "A coupling's neighbours are the number of such pairs that an atom of its first site has, on average.", "With the same couplings, quantum spins S would have mean-field and Curie–Weiss temperatures (S + 1)/S times as large as these classical ones.", "The values leave out spin–orbit coupling.", "The remaining notes are on the crystal's structure and ground state.", "Without a U, the gap in r²SCAN+rVV10 of a compound with moments on an open d shell can be several times too narrow.", "r²SCAN+rVV10 can choose the wrong magnetic order, or give one to a crystal that really has none."], "caution": "Some of these results are doubtful; see the notes after them.", "structure": {"cell": {"a": 4.396, "c": 14.269}, "sites": [["Ba", "2a", 0, 0, 0], ["Mn", "4d", 0, 0.5, 0.25], ["Sb", "4e", 0, 0, 0.3643]], "relaxed_in": "r²SCAN+rVV10", "starting_structure": "a calculated one from the Materials Project"}, "values": {"neel_temperature_K": 321, "mean_field_temperature_K": 730, "curie_weiss_temperature_K": -1800, "model_keeps_the_order": true, "magnon_bandwidth_meV": 82, "fastest_magnon_speed_km_per_s": 33, "slowest_magnon_speed_km_per_s": 21, "mean_spins_with_what_they_induce_μB": {"Mn": 4.59}, "chief_couplings": [{"pair": "Mn–Mn", "distance_Å": 3.11, "neighbours": 4, "spins": "opposed", "J_meV": -71.0}, {"pair": "Mn–Mn", "distance_Å": 4.4, "neighbours": 4, "spins": "parallel", "J_meV": -27.9}, {"pair": "Mn–Mn", "distance_Å": 7.13, "neighbours": 2, "spins": "opposed", "J_meV": -13.2}, {"pair": "Mn–Mn", "distance_Å": 7.78, "neighbours": 8, "spins": "parallel", "J_meV": -3.5}, {"pair": "Mn–Mn", "distance_Å": 8.38, "neighbours": 4, "spins": "opposed", "J_meV": -3.4}, {"pair": "Mn–Mn", "distance_Å": 8.38, "neighbours": 4, "spins": "opposed", "J_meV": -1.1}]}, "measured": ["The measured magnetic order is antiferromagnetic, in a G-type pattern, at 6 K, by neutron diffraction, on a single crystal (Zhang et al., arXiv:1901.01320, 2019).", "The measured Néel temperature is 450 K, by magnetic susceptibility, on a single crystal (Sangeetha et al., arXiv:1710.05976, 2017).", "A real order can be non-collinear, or repeat over a longer distance than any of the few arrangements that are calculated."], "ground_state": {"method": "r²SCAN+rVV10", "program": "dft", "energy_above_hull_meV_per_atom": 0, "magnetic_order": "antiferromagnetic"}, "notes_on_the_results": {"notes": ["In this calculation it is an insulator, with a gap of 0.49 eV. That is judged on a k-mesh, between whose points so narrow a gap may close.", "All of one atom's couplings add up to: Mn +189 meV. In such a sum each counts as positive where it favours this order. The model fades them out between 7 and 14 Å, and each sum is of the faded ones, though the chief couplings are given whole. In the model, parallel spins lie 326 meV per spin above this order, with the structure held.", "In the model this order is stable against every small turn, so no spiral, canting or other order lies lower.", "Couplings that oppose this order cancel 43% of those that favour it. The Monte Carlo's figure is sensitive to errors in that share.", "The response is on a k-mesh of 243 points, with a smearing of 0.05 eV.", "For Cr, Mn, Fe and Ni, r²SCAN's couplings are usually too strong (judging by Alaei et al., arXiv:2504.15764). Classical spins order too low, which partly hides that in the temperature."]}, "run_times": {"this_property": ["r²SCAN single point (5 atoms, 100 k-points, spin-polarised, light settings): 10 s on 4 vCPUs (AMD EPYC).", "r²SCAN single point with exchange couplings (5 atoms, 243 k-points, spin-polarised): 2.8 min on 4 vCPUs (Intel Xeon).", "UppASD, classical Heisenberg Monte Carlo temperature scan with the model's ground state and spin waves (2 spins and 158 couplings per cell, supercells of some thousands of spins): 1.9 min on 2 vCPUs (AMD EPYC).", "Together these used 15 vCPU-minutes."]}}